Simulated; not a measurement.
{"formula": "Ba3SnO", "space_group": "Pm-3m", "property": "phonon spectrum", "method": {"name": "harmonic phonons by finite displacements in r²SCAN+rVV10", "program": "Our DFT code for the forces and phonopy 4.13 for the interpolation, with our own scripts for the force constants and sums", "known_error": "In our tests of r²SCAN, 11 of 136 crystals with a measured structure had an imaginary mode, and in 7 crystals whose lowest mode was at 20i to 73i cm⁻¹, VASP's lay within 9 cm⁻¹ of it."}, "notes": ["The force constants are from frozen waves at 5 distinct wavevectors, on a superlattice that is at least 15 Å across. The softest waves were calculated again with more k-points.", "The electrons are smeared by 0.15 eV, which weakens any anomaly that comes from the Fermi surface.", "The zone's boundary is listed only where a wave doubles the cell.", "In a metal an imaginary mode can depend on the functional: in our test on a compound without moments, one of about 70i cm⁻¹ in r²SCAN was a real 75 in PBEsol.", "The k-points can move a metal's low modes far: in our tests a denser mesh raised one by half in one metal, and made a large imaginary one real in another.", "The dispersion's lines are in the reciprocal axes of the conventional cell, and run from Γ up to the wave that doubles the primitive cell. A point with * is interpolated, which is least sure for the lowest branches, and can make a real mode imaginary.", "A negative frequency is an imaginary one.", "The values leave out spin–orbit coupling."], "caution": "Some of these results are doubtful; see the notes after them.", "structure": {"cell": {"a": 5.436}, "sites": [["Ba", "3c", 0, 0.5, 0.5], ["Sn", "1a", 0, 0, 0], ["O", "1b", 0.5, 0.5, 0.5]], "relaxed_in": "r²SCAN+rVV10", "starting_structure": "a measured one from the Crystallography Open Database"}, "values": {"has_imaginary_modes": true, "most_imaginary_frequency_cm-1": -12, "most_imaginary_at": "R", "highest_frequency_cm-1": 305, "optical_frequencies_at_gamma_cm-1": [44, 44, 44, 68, 68, 68, 113, 113, 113, 176, 176, 176], "frequencies_at_zone_boundary_cm-1": {"R": [-12, -12, -12, 63, 63, 73, 73, 73, 99, 99, 99, 162, 302, 302, 302], "M": [16, 64, 64, 65, 67, 67, 76, 81, 81, 93, 103, 142, 193, 293, 293], "X": [41, 41, 56, 56, 59, 78, 78, 86, 87, 103, 103, 117, 186, 186, 305]}, "dispersion_cm-1": {"(ζ, 0, 0)": {"ζ = 0": [0, 0, 0, 44, 44, 44, 68, 68, 68, 113, 113, 113, 176, 176, 176], "ζ = 1/8*": [16, 16, 28, 46, 46, 46, 70, 70, 75, 112, 112, 114, 178, 178, 201], "ζ = 1/4*": [29, 29, 51, 51, 52, 52, 73, 73, 86, 109, 109, 114, 183, 183, 250], "ζ = 3/8*": [38, 38, 55, 55, 57, 73, 76, 76, 92, 105, 105, 116, 185, 185, 290], "ζ = 1/2": [41, 41, 56, 56, 59, 78, 78, 86, 87, 103, 103, 117, 186, 186, 305]}, "(ζ, ζ, 0)": {"ζ = 0": [0, 0, 0, 44, 44, 44, 68, 68, 68, 113, 113, 113, 176, 176, 176], "ζ = 1/8*": [22, 23, 38, 44, 48, 52, 71, 71, 79, 108, 111, 116, 181, 200, 205], "ζ = 1/4*": [34, 42, 47, 56, 58, 72, 75, 76, 92, 96, 105, 125, 189, 246, 255], "ζ = 3/8*": [27, 56, 56, 62, 66, 77, 79, 81, 81, 97, 100, 136, 192, 281, 285], "ζ = 1/2": [16, 64, 64, 65, 67, 67, 76, 81, 81, 93, 103, 142, 193, 293, 293]}, "(ζ, ζ, ζ)": {"ζ = 0": [0, 0, 0, 44, 44, 44, 68, 68, 68, 113, 113, 113, 176, 176, 176], "ζ = 1/8*": [25, 25, 42, 47, 54, 54, 72, 72, 81, 107, 107, 119, 201, 201, 210], "ζ = 1/4": [33, 34, 34, 69, 69, 77, 79, 79, 93, 93, 93, 135, 248, 248, 262], "ζ = 3/8*": [15, 24, 24, 70, 70, 74, 74, 79, 94, 94, 98, 153, 286, 286, 293], "ζ = 1/2": [-12, -12, -12, 63, 63, 73, 73, 73, 99, 99, 99, 162, 302, 302, 302]}}, "density_of_states": {"bin_width_cm-1": 20, "percent_of_modes": [1, 10, 13, 24, 21, 5, 4, 2, 0, 4, 3, 2, 2, 3, 6, 1], "percent_imaginary": 0.1}, "mean_frequency_cm-1": null, "zero_point_energy_meV_per_atom": null, "vibrational_entropy_J_per_K_mol_atoms": null, "isochoric_heat_capacity_J_per_K_mol_atoms": null}, "ground_state": {"method": "r²SCAN+rVV10", "program": "our DFT code", "energy_above_hull_meV_per_atom": 0, "magnetic_order": "none"}, "notes_on_the_results": {"notes": ["There are imaginary modes at 1 of the 5 wavevectors that were calculated. The lowest calculated mode is 12i cm⁻¹ at R. It has 100% of its kinetic energy on Ba. Ba moves furthest. So the crystal, as calculated, would probably distort at 0 K, unless zero-point motion prevents it. Heat can make such a structure stable, which harmonic phonons can't show.", "The sums over the modes don't count as values, since they need every mode to be real. With every imaginary mode, which is 0.1% of all, taken as a real one of the same size, the sums over the zone give a mean frequency of 109 cm⁻¹, a zero-point energy of 20.2 meV per atom, and at 298 K an entropy of 47.0 and a heat capacity of 24.1 J/(K·mol of atoms). The lowest gap in the spectrum runs from 162 to 176 cm⁻¹.", "It's calculated as a metal, without LO–TO splitting, so if the real crystal has a gap, the top of each band of modes may be too low.", "The remaining notes are on the crystal's structure and ground state.", "The ground state's bands, in r²SCAN+rVV10, touch or overlap only slightly, and that functional can close a real gap."]}, "run_times": {"this_property": ["Our DFT code, r²SCAN+rVV10 single point, 2 runs (5 atoms): 18 s (1,024 k-points) and 27 s (12×12×12 k-mesh) on 4 vCPUs.", "Our DFT code, r²SCAN+rVV10 single point, 14 runs: from 25 s (5 atoms, 1,024 k-points) to 6.6 min (20 atoms, 256 k-points) on 16 vCPUs, summing to 22 min.", "phonopy, phonon spectrum and thermal properties from given force constants (5 atoms): 1 s on 4 vCPUs (Intel Xeon).", "phonopy, phonon density of states from given force constants (5 atoms): 1 s on 4 vCPUs (Intel Xeon).", "phonopy, phonon dispersion from given force constants (5 atoms): 1 s on 4 vCPUs (Intel Xeon).", "Together these used 5.8 vCPU-hours."]}}